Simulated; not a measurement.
{"formula": "MnW(PO4)2", "space_group": "P2_1/m", "property": "band gap and magnetic moments under pressure", "method": {"name": "r²SCAN+U (U = 1.7 eV on Mn and 3 eV on W), from cells of slightly less and more volume with the shape and atoms relaxed, at 0 K", "program": "dft", "known_error": "In our tests of r²SCAN on nine mostly stiff crystals without moments, the gap's dE/d ln V was on average 1.0 eV from the measured one and its dE/dP 7 meV per GPa, though a soft crystal's error per GPa can be many times that, and those tests say nothing of a magnet's slopes."}, "notes": ["The slopes leave out spin–orbit coupling, which can change them.", "The remaining notes are on the crystal's structure and ground state.", "The gap in r²SCAN+U may be too narrow, but a U on Mo or W can also open a gap in a crystal that is really a metal.", "The magnetic orders were compared without spin–orbit coupling, which is strong on W, and can change which is lowest.", "r²SCAN+U can choose the wrong magnetic order, or give one to a crystal that really has none."], "caution": "Some of these results are doubtful; see the notes after them.", "structure": {"cell": {"a": 4.919, "b": 5.934, "c": 10.066, "beta": 92.6}, "sites": [["Mn", "2e", 0.0707, 0.25, 0.2234], ["W", "2e", 0.4265, 0.25, 0.7168], ["P", "2e", 0.6079, 0.25, 0.4169], ["P", "2e", 0.8658, 0.25, 0.9046], ["O", "2e", 0.1616, 0.25, 0.8685], ["O", "2e", 0.3043, 0.25, 0.3978], ["O", "2e", 0.6996, 0.25, 0.5631], ["O", "2e", 0.8369, 0.25, 0.0514], ["O", "4f", 0.2953, 0.5531, 0.1695], ["O", "4f", 0.2607, 0.5449, 0.6578]], "relaxed_in": "r²SCAN+U (U = 1.7 eV on Mn and 3 eV on W)", "starting_structure": "a calculated one from the Materials Project"}, "values": {"gap_slope_with_pressure_meV_per_GPa": -5.9, "gap_slope_with_log_volume_eV": 0.3, "least_direct_gap_slope_with_log_volume_eV": 0.05, "log_moment_slope_with_log_volume": 0.04, "hydrostatic_bulk_modulus_GPa": 50.4}, "ground_state": {"method": "r²SCAN+U", "program": "dft", "energy_above_hull_meV_per_atom": 56, "band_gap_eV": 2.0, "band_gap_with_spin_orbit_eV": 1.98, "magnetic_order": "antiferromagnetic"}, "notes_on_the_results": {"notes": ["With 2% less and more volume (steps of 0.02 in ln V), and the shape and atoms relaxed, in the same magnetic order, the pressure changes by +1.02 and −0.99 GPa, which is a bulk modulus of 50.4 GPa. Each 1% of volume changes a by 0.39%, b by 0.22% and c by 0.40%, and the angles too.", "The r²SCAN+U gap changes by −3 meV when squeezed and by +9 meV when stretched, so dE/d ln V is 0.30 eV and dE/dP is −5.9 meV per GPa. The two sides differ, so that slope is rough.", "The least direct gap changes by +1 meV when squeezed and by +3 meV when stretched, so its dE/d ln V is 0.05 eV and its dE/dP is −0.9 meV per GPa. The two sides differ, so that slope is rough.", "The integral of the spin density's size, which is 0.58 μB per atom, changes by −0.09% when squeezed and by +0.09% when stretched, so d ln m/d ln V is 0.04.", "A slope of under 1 eV in the volume is within the method's error, so even its sign is unsure.", "The remaining notes are on the crystal's structure and ground state.", "The lowest calculated mixture of competing phases rests on the fitted energy of W, with which that metal's compounds are usually off by 0.1 eV for each of its atoms, and seldom by over 0.3. Alloys and other metal-rich compounds of W are left out in r²SCAN+U, and one of them might lower the mixture."]}, "run_times": {"this_property": ["r²SCAN+U relaxation in a fixed cell, 9 runs (24 atoms, 140 k-points, spin-polarised): from 49 s to 4.9 min (both of those: 4 steps) on 16 vCPUs, summing to 18 min.", "r²SCAN+U single point with band energies, 3 runs (24 atoms, 140 k-points, spin-polarised): from 36 s (bands at 55 k-points) to 71 s (bands at 59 k-points) on 16 vCPUs, summing to 2.9 min.", "Together these used 5.5 vCPU-hours."]}}